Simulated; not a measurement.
{"step": "Rh(acac)(CO)2* → Rh(CH3C(O)CHC(CH2)O)(CO)2* + H*", "covered_by": "Al*, 18 in the cell, or 11.4 a nm²", "abbreviations": {"acac": "acetylacetonate, C5H7O2"}, "face": "Rh(111)", "about": "Part of a network of reactions for the thermal atomic layer deposition of Rh on itself. The slab was cut from the crystal at rev-vdW-DF2's lattice (a = 3.811 Å), and is 6.6 Å thick, with its lowest 50% of atoms held. In rev-vdW-DF2's tests of this slab with Cl, CO and an adatom, a finer k-mesh than the energies' moved an energy of adsorption by up to 0.01 eV (0.6%), a wider cell (where the site was the same) by 0.04 eV (2.1%), and more held layers by 0.06 eV (3.0%), where the percentages are of those energies' mean size. The clean slab has no moment in rev-vdW-DF2, but r²SCAN+rVV10 has a magnetic state that is 3 meV an atom lower, which isn't used.", "method": "Plane-wave PAW DFT in our DFT code. rev-vdW-DF2 made the structures and vibrations, from starts that learned potentials proposed, and r²SCAN+rVV10, optB88-vdW and RPBE are single points on those structures. optB88-vdW is close kin to rev-vdW-DF2, so their agreement shows little. RPBE has no dispersion, so it binds large fragments too weakly, to the slab and to each other. A star marks what is adsorbed. Energies are electronic, with no zero-point energy unless they say so. PET-MAD ran with D3 dispersion. The slab is Rh100, with its lowest 50 atoms held, in a cell of 1.57 nm² by 25 Å, with a dipole correction. Its k-mesh is 2×2 shifted for structures and 3×3 for energies, which are extrapolated from a Gaussian smearing of 0.2 eV. Each energy had a search for lower electronic states. rev-vdW-DF2's also tested for a magnet, and the other methods have spin only where it found one. In a bond or a structure the slab's atoms are marked (s) and the layer's (l), and z is from the slab's highest atom under the layer alone. Atoms count as bonded within 1.22 times the sum of their covalent radii plus 0.1 Å, and hollows of different stacking aren't told apart. Wavenumbers are with the slab held still, so by the reduced mass the stretch of a bond to one of its atoms is too low, by up to about half where that atom is much the lighter. The layer is held still too, so the stretch of a heavy atom's bond to one of its light atoms can be several times too low. The layer serves as the surface. Its atoms stay near their places in the lowest arrangement found in which all touch the slab, and none of the slab's moves by over about 1.8 Å. Each energy is taken against that layer alone. Whatever the equation names is added to the whole layer. Whether such a layer would form, or last at a process's temperature, isn't tested here. Each reactant and product is at its lowest found, in a cell of its own with the whole layer.", "the_layer_alone_in_rev-vdW-DF2": {"copies_by_their_bonds": {"Al to 3 Rh": 18}, "contacts_of_bonding_length_between_copies": {"Al–Al": 33}}, "search": "The learned potential PET-MAD began 18 scans and 40 guesses with the bonds half made, and refined the lowest. Another search began from a low pose of Rh(acac)(CO)2* that DFT had relaxed, and DFT also tried pulling that apart. DFT tried only the lowest few paths, and a lower one may exist. Moves between sites are taken to be faster than the step.", "known_errors": ["Against 15 barriers of small molecules on Ru, Rh, Ir and NiAl, derived from measurements (three are those of functionals that match molecular beams, one of them RPBE), the mean absolute error was 0.41 eV (46% of the mean size) in rev-vdW-DF2, 0.50 (55%) in r²SCAN+rVV10, 0.35 (39%) in optB88-vdW and 0.16 (18%) in RPBE. On average rev-vdW-DF2 put the 7 from the gas 0.56 eV (77%) too low, the 5 splittings on the surface 0.29 eV (31%) too low and the 3 recombinations 0.28 eV (22%) too high. In rev-vdW-DF2, 29 differences between them of over 0.2 eV (0.87 on average) were 58% off, and 86% had the right sign. So rev-vdW-DF2 missed our pass mark (0.2 eV and 25%, with differences under 50% off and 85% right in sign). RPBE met it. Trends between faces are barely tested. No measured case had a halogen, a precursor or a large ligand, or was on Mo or a silicide.", "In all 26 whole reactions that were checked against tabulated enthalpies (of metal halides, carbonyls and RuO₄), all four methods put the way from the gaseous precursor to the film too far uphill, by a mean 1.6 to 1.9 eV a molecule (47% to 57% of the mean size). Their spread doesn't show this error, and how it's shared among the steps is unknown.", "That check is of clean faces. Among spectators only two values were checked, water's binding among O on Ru and CO's barrier to burning among O on Rh (with 0.44 of a layer, against the measured 0.5), and the mean absolute error was 0.18 eV (20% of the mean size) in rev-vdW-DF2, 0.33 (37%) in r²SCAN+rVV10, 0.18 (21%) in optB88-vdW and 0.27 (30%) in RPBE. These are too few for a pass.", "A lower arrangement may exist. A fragment that is no step's reactant has seldom had such a start.", "Of 161 random states and tops on covered faces, a search twice as long from another seed found one lower by over 0.1 eV for 29 (18%), by 1.12 eV at most, and only a higher one for 25. It found one for 1 of the 2 that had none.", "In 14 random cases with no spin in the narrower cells, VASP's r²SCAN+rVV10 gave the saddles' heights over their two ends within 0.008 eV of this program's on average (1.0% of their mean size), and 0.04 eV at worst."], "outcome": "The top is a saddle that was converged on DFT's forces, with a negative curvature along its mode. DFT relaxations from its two sides gave the structures before and after it. Those could stop at 0.05 eV/Å, so either may be a shelf and no true minimum.", "top_above_the_reactants_eV": {"covered": {"rev-vdW-DF2": 1.29, "r²SCAN+rVV10": 1.34, "optB88-vdW": 1.3, "RPBE": 1.33, "range": "0.05 eV, 4% of their mean size (0.05 eV without RPBE)"}, "clean": {"rev-vdW-DF2": 0.35, "r²SCAN+rVV10": 0.33, "optB88-vdW": 0.43, "RPBE": 0.42}}, "top_above_the_free_molecule_eV": {"covered": {"rev-vdW-DF2": -2.87, "r²SCAN+rVV10": -3.31, "optB88-vdW": -3.06, "RPBE": -1.0, "range": "2.31 eV, 90% of their mean size (0.44 eV without RPBE)", "signs": "agree"}, "clean": {"rev-vdW-DF2": -2.92, "r²SCAN+rVV10": -3.62, "optB88-vdW": -2.84, "RPBE": -0.25}}, "rise_of_the_top_from_the_clean_face_eV": {"rev-vdW-DF2": 0.06, "r²SCAN+rVV10": 0.32, "optB88-vdW": -0.21, "RPBE": -0.75, "range": "1.07 eV, 319% of their mean size (0.53 eV without RPBE)", "signs": "differ"}, "rates": {"about": "By transition-state theory, at kT/h over the highest in free energy of the top and the two sides, with no tunnelling, diffusion or count of equivalent paths. Where two fragments meet, a constant is per site, and is to be multiplied by both coverages. The adsorbate's atoms vibrate harmonically on a rigid slab, with imaginary modes and those under 50 cm⁻¹ raised to that, which understates the entropy of what is loosely bound. They leave out the layer's own vibrations and the entropy of its arrangements. The products apart have no energy here, so no rise to them is counted.", "°C": [200, 300, 400], "forward": {"rev-vdW-DF2_zero_point_change_to_the_top_eV": -0.16, "rev-vdW-DF2_prefactor_over_the_top_at_300_°C_per_s": "9.2e+12", "log10_rate_constant_per_s": {"rev-vdW-DF2": [0.9, 3.1, 4.6], "r²SCAN+rVV10": [0.4, 2.6, 4.2], "optB88-vdW": [0.8, 3.0, 4.5], "RPBE": [0.4, 2.7, 4.3], "range": [0.5, 0.5, 0.4], "range_without_RPBE": [0.5, 0.5, 0.4]}}, "from_the_gas": {"about": "Of an ideal gas that is trapped at every collision, and then either leaves or takes this step, on 15 sites a nm².", "collisions_per_site_and_s_at_10_Pa": [5000.0, 4600.0, 4200.0], "log10_chance_per_collision": {"rev-vdW-DF2": [0.0, 0.0, 0.0], "r²SCAN+rVV10": [0.0, 0.0, 0.0], "optB88-vdW": [0.0, 0.0, 0.0], "RPBE": [0.0, 0.0, 0.0], "range": [0.0, 0.0, 0.0], "range_without_RPBE": [0.0, 0.0, 0.0]}}}, "in_rev-vdW-DF2": {"apart": {"Rh(acac)(CO)2*": "Rh to 4 Al; C to 1 Al; O to 1 Al; O to 2 Al"}, "along_the_path": {"before": {"eV_against_the_top_on_the_structures_mesh": -1.29, "parting_C2–H4_Å": 1.1, "bonded": "Rh to 4 Al; C to 1 Al; O to 1 Al; O to 2 Al"}, "top": {"eV_against_the_top_on_the_structures_mesh": 0.0, "parting_C2–H4_Å": 1.64, "bonded": "Rh to 4 Al; H to 1 Al; O to 1 Al; O to 2 Al"}, "after": {"eV_against_the_top_on_the_structures_mesh": -0.72, "parting_C2–H4_Å": 2.99, "bonded": "Rh to 4 Al; C to 1 Al; H to 2 Al; O to 1 Al; O to 2 Al"}}, "at_the_top": {"bonds_to_the_slab_Å": {"Rh1–Al(l)": [2.44, 2.64, 2.7, 2.85], "H4–Al(l)": [1.66], "O7–Al(l)": [1.8], "O15–Al(l)": [1.89, 1.93]}, "own_bonds_Å": {"C2–C6": 1.39, "C6–O7": 1.41, "C6–C8": 1.48, "C8–C10": 1.34, "C10–C11": 1.49, "C10–O15": 1.4, "Rh1–C16": 1.92, "C16–O17": 1.16, "Rh1–C18": 1.9, "C18–O19": 1.16}, "bader_charge_e": -3.64, "bader_charges_e": {"Rh1": -0.81, "C2": -0.03, "C6": 0.3, "O7": -1.29, "C8": 0.0, "C10": 0.41, "C11": 0.03, "O15": -1.48, "C16": 0.91, "O17": -1.12, "C18": 0.89, "O19": -1.13}, "work_function_eV": {"the_layer_alone": 4.57, "with_it": 4.28}, "wavenumbers_cm-1": "737i 36 49 61 73 81 88 97 101 123 142 154 174 206 224 254 283 324 353 374 376 410 420 428 447 466 481 505 539 567 617 785 802 851 874 903 984 1020 1027 1140 1167 1262 1295 1368 1402 1408 1423 1569 1660 1947 1979 2904 2970 3022 3029 3044 3119", "structure_Å": "Rh1 0.00 0.00 3.65; C2 -2.41 3.94 4.56; H3 -1.57 4.65 4.61; H4 -3.07 4.98 3.48; H5 -3.25 4.13 5.23; C6 -2.16 2.64 4.16; O7 -0.86 2.35 3.70; C8 -2.88 1.54 4.85; H9 -2.49 1.23 5.82; C10 -4.00 0.94 4.43; C11 -4.78 -0.09 5.17; H12 -5.82 0.24 5.32; H13 -4.32 -0.29 6.15; H14 -4.82 -1.04 4.60; O15 -4.53 1.25 3.17; C16 1.57 0.07 4.75; O17 2.48 -0.02 5.45; C18 -1.18 -1.16 4.58; O19 -1.81 -1.93 5.18; Al(l) 1.89 0.81 1.90; Al(l) -0.58 2.19 1.93; Al(l) 0.61 -1.59 1.90; Al(l) -1.90 -0.37 1.85; Al(l) -3.18 5.32 1.85; Al(l) -5.00 0.03 1.81; Al(l) -3.58 2.37 1.91"}}, "notes": ["Rh(acac)(CO)2* is bound differently on the clean face (Rh to 3 Rh; C to 1 Rh (×4); O to 1 Rh), so the two faces' values are of unlike states.", "Past the top further bonds part, to give Rh(CO)2* + CH3C(O)CHC(CH2)O* + H*, so the path doesn't end at the equation's products.", "The two faces' tops are bound in unlike ways, so their difference includes a change of path."], "doubts": ["Some of these results are doubtful; see the notes after them."], "notes_on_the_results": {"doubts": ["Rh(acac)(CO)2* moves an atom of the slab or the layer by 1.09 Å, so it doesn't simply lie on the face as that was cut.", "Rh(acac)(CO)2* is 0.17 eV higher in rev-vdW-DF2 in the lowest pose found with no bond past the usual limit.", "On PET-MAD 33 of 112 starts of Rh(acac)(CO)2* broke up, so it may split as it lands. Its state is only the lowest that stayed whole.", "The top moves an atom of the slab or the layer by 1.08 Å, so it doesn't simply lie on the face as that was cut."]}, "run_times": ["a search for a fragment's layers with the learned potential PET-MAD (131 atoms): 1,475 s on 16 vCPUs (Intel Xeon).", "anneals by molecular dynamics, and relaxations with a learned potential, and not DFT (118 atoms): 59 s on one shared H100.", "relaxations with a learned potential, and not DFT (118 atoms): 1 s on one shared H100.", "rev-vdW-DF2 relaxation of a slab in our DFT code, 5 runs (118 atoms): 87 to 127 s each on 16 vCPUs (AMD EPYC, Intel Xeon).", "rev-vdW-DF2 single point on a slab in our DFT code, with a search for lower electronic states, 4 runs (118 to 137 atoms): 83 to 1,335 s each on 16 vCPUs (AMD EPYC, Intel Xeon).", "a search for a fragment's poses with the learned potential PET-MAD (137 atoms): 3,530 s on 16 vCPUs (Intel Xeon).", "a search for a step's saddles with the learned potential PET-MAD, 3 runs (137 atoms): 1,449 to 6,968 s each on 16 vCPUs (Intel Xeon).", "rev-vdW-DF2 search for a saddle and its ends in our DFT code, with the learned potential PET-MAD choosing the steps, 3 runs (137 atoms): 2,965 to 13,770 s each on 16 vCPUs (Intel Xeon).", "r²SCAN+rVV10 single point on a slab in our DFT code, with a search for lower electronic states, 2 runs (118 to 137 atoms): 342 to 611 s each on 16 vCPUs (AMD EPYC, Intel Xeon).", "optB88-vdW single point on a slab in our DFT code, with a search for lower electronic states, 2 runs (118 to 137 atoms): 90 to 239 s each on 16 vCPUs (AMD EPYC, Intel Xeon).", "RPBE single point on a slab in our DFT code, with a search for lower electronic states, 2 runs (118 to 137 atoms): 135 to 151 s each on 16 vCPUs (Intel Xeon).", "rev-vdW-DF2 force constants of an adsorbate by finite differences in our DFT code, 4 runs (137 atoms): 1,166 to 1,989 s each on 16 vCPUs (Intel Xeon)."]}